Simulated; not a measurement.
{"formula": "ScNiSb", "space_group": "P6_3/mmc", "property": "Mössbauer parameters", "of": {"nucleus": "121Sb"}, "method": {"name": "r²SCAN", "program": "dft", "known_error": "In our tests its isomer shifts missed 16 measured ones by 0.5 mm/s on average, and its quadrupole couplings missed 83 measured ones of various elements, three of them Sb's, by 10% in the median."}, "notes": ["The parameters are for atoms at rest. Velocities are for the γ ray of 37.13 keV. The coupling is eQVzz, for the ground level's tabulated quadrupole moment Q of −543 mb (Stone, IAEA, INDC(NDS)-0833, 2021).", "The isomer shift is against InSb, from the density at the nucleus by a straight line that is fitted to the measured shifts of 16 sites. In our tests that line put InSb itself at +0.47 mm/s, and not at zero. How well it ranks similar crystals hasn't been tested.", "Spin–orbit coupling is left out, which can move the gradients at and beside Sb. In our tests it moved some heavy elements' by next to nothing, and Bi's in Bi₂Se₃ by over half."], "caution": "The crystal's structure or ground state is in some doubt; see the notes after the results.", "structure": {"cell": {"a": 4.189, "c": 14.616}, "sites": [["Sc", "2a", 0, 0, 0], ["Sc", "2b", 0, 0, 0.25], ["Ni", "4f", "1/3", "2/3", 0.158], ["Sb", "4f", "1/3", "2/3", 0.6169]], "relaxed_in": "r²SCAN", "starting_structure": "a guess, made by putting other elements into a known structure and scaling its cell"}, "values": {"sites": {"Sb": {"isomer_shift_mm_per_s": 2.2, "quadrupole_coupling_mm_per_s": -2.21, "Vzz_1e21_V_per_m2": 5.04, "asymmetry": 0, "Vzz_axis": "along c"}}}, "ground_state": {"method": "r²SCAN", "program": "dft", "energy_above_hull_meV_per_atom": 209, "magnetic_order": "none"}, "notes_on_the_results": {"notes": ["By Löwdin's projections, Sb's valence shell holds 1.56 s and 3.99 p electrons, of which the p orbital along the axis of Vzz holds 1.31 electrons, and the two across it 1.34 each on average. These counts move charge from anions to cations, so they compare only between sites with like neighbours, and to about 0.03 electron. In our tests an imbalance of under 0.2 electron followed the gradient poorly. In a few test crystals an s electron was worth about −19 mm/s of shift, and a p electron +1.", "The remaining notes are on the crystal's structure and ground state.", "The crystal's relaxation moved far from the starting structure.", "The crystal lies 209 meV per atom above another structure of this formula, one from the Materials Project in space group F-43m."]}, "run_times": {"this_property": ["r²SCAN single point with electric field gradients (12 atoms, 1,125 k-points): 18 s on 16 vCPUs (Intel Xeon).", "r²SCAN single point with electric field gradients (12 atoms, 576 k-points): 20 s on 4 vCPUs (AMD EPYC).", "r²SCAN single point (12 atoms, 576 k-points): 26 s on 4 vCPUs (AMD EPYC).", "Together these used 7.9 vCPU-minutes."]}}